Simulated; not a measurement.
{"series": "Core levels after adsorption of the compounds MCl3 on β-Si₃N₄(0001) with 6.0 NH₂ and 6.0 NH per nm²", "what_changes": "the central atom M", "about": "These values are gathered from the members' own records, and the series may have further members that aren't given here. A pair of members is compared in the methods that have both. The methods disagree on it if two put it in opposite orders, each by more than any stated margin, and it's otherwise too close to tell if one is within that margin. Signs are counted likewise. A percentage is null where the mean size is within the margin. Agreement between methods doesn't show that they're right.", "quantities": [{"quantity": "shift of the named atom's line from the free molecule's, in eV", "methods_and_checks": ["Plane-wave PAW DFT in VASP 6.6.1, as the difference of total energies with and without a core hole, corrected on a surface for the hole's periodic images. Each functional takes the same structure, which r²SCAN+rVV10 in our DFT code relaxed, mostly from a learned potential's proposal. Each element's binding energies are tied to one measured line, so the functionals' agreement on their size shows little, and it's their changes between members that test them. The runs have a frozen core, and on our test molecules r²SCAN's 2p shifts of Al, Si, P and S were on average 6 to 7% larger than all-electron PySCF's, by up to 0.6 eV, and some metals' were off by as large a share or more. A small shift whose initial- and final-state parts nearly cancel can be off by a larger one. A member with unlike atoms of an element gives the sort that its note names. Unless the quantity names an element, that atom can be of another element from one member to the next, as the one that binds comes first. Outside metals each face has its own zero, its vacuum level, so a change of binding energy between faces includes that of their potentials, and spectra wouldn't show it as it stands. Members can differ in their site and coverage, and their own records have the known errors."], "members": [{"member": "BCl3", "note": "1s of B in BCl3, bonded to 3 Cl, and to N of the surface; counted from free BCl3's B bonded to 3 Cl; its sort is unchecked against measurements", "r²SCAN": -3.41, "HSE06": -3.52, "PBEsol": -3.38}, {"member": "AlCl3", "note": "2p3/2 of Al in AlCl3, bonded to 3 Cl, and to N of the surface; counted from free AlCl3's Al bonded to 3 Cl; its sort is unchecked against measurements", "r²SCAN": -3.71, "HSE06": -3.77, "PBEsol": -3.73}, {"member": "InCl3", "note": "3d5/2 of In in InCl3, bonded to 3 Cl, and to N of the surface; counted from free InCl3's In bonded to 3 Cl; its sort is unchecked against measurements", "r²SCAN": -3.57, "HSE06": -3.58, "PBEsol": -3.57}], "agreement": {"margin": 0.1, "all methods": {"on_each_member's_sign": {"agree": 3, "disagree": 0}, "on_each_pair's_order": {"agree": 2, "disagree": 0, "too_close_to_tell": 1}}, "HSE06 against r²SCAN": {"on_each_member's_sign": {"agree": 3, "disagree": 0}, "on_each_pair's_order": {"agree": 2, "disagree": 0, "too_close_to_tell": 1}, "mean_difference": -0.06, "mean_absolute_difference_as_percent_of_the_mean_size": 1.7, "mean_absolute_difference_in_changes_between_members_as_percent_of_their_mean_size": 33.3}, "PBEsol against r²SCAN": {"on_each_member's_sign": {"agree": 3, "disagree": 0}, "on_each_pair's_order": {"agree": 3, "disagree": 0}, "mean_difference": 0.00333, "mean_absolute_difference_as_percent_of_the_mean_size": 0.5, "mean_absolute_difference_in_changes_between_members_as_percent_of_their_mean_size": 16.7}}}, {"quantity": "Cl 2p3/2 binding energy from the clean face's vacuum level, in eV", "methods_and_checks": ["Plane-wave PAW DFT in VASP 6.6.1, as the difference of total energies with and without a core hole, corrected on a surface for the hole's periodic images. Each functional takes the same structure, which r²SCAN+rVV10 in our DFT code relaxed, mostly from a learned potential's proposal. Each element's binding energies are tied to one measured line, so the functionals' agreement on their size shows little, and it's their changes between members that test them. The runs have a frozen core, and on our test molecules r²SCAN's 2p shifts of Al, Si, P and S were on average 6 to 7% larger than all-electron PySCF's, by up to 0.6 eV, and some metals' were off by as large a share or more. A small shift whose initial- and final-state parts nearly cancel can be off by a larger one. A member with unlike atoms of an element gives the sort that its note names. Unless the quantity names an element, that atom can be of another element from one member to the next, as the one that binds comes first. Outside metals each face has its own zero, its vacuum level, so a change of binding energy between faces includes that of their potentials, and spectra wouldn't show it as it stands. Members can differ in their site and coverage, and their own records have the known errors."], "members": [{"member": "BCl3", "note": "2p3/2 of Cl in BCl3, bonded to B; its sort is unchecked against measurements", "r²SCAN": 203.12, "HSE06": 203.09, "PBEsol": 203.14}, {"member": "AlCl3", "note": "2p3/2 of Cl in AlCl3, bonded to Al; its sort is unchecked against measurements", "r²SCAN": 203.2, "HSE06": 203.16, "PBEsol": 203.2}, {"member": "GaCl3", "note": "2p3/2 of Cl in GaCl3, bonded to Ga; its sort is unchecked against measurements", "r²SCAN": 203.07, "HSE06": 203.04, "PBEsol": 203.07}, {"member": "InCl3", "note": "2p3/2 of Cl in InCl3, bonded to In; its sort is unchecked against measurements", "r²SCAN": 202.92, "HSE06": 202.9, "PBEsol": 202.93}], "agreement": {"margin": 0.1, "all methods": {"on_each_member's_sign": {"agree": 4, "disagree": 0}, "on_each_pair's_order": {"agree": 4, "disagree": 0, "too_close_to_tell": 2}}, "HSE06 against r²SCAN": {"on_each_member's_sign": {"agree": 4, "disagree": 0}, "on_each_pair's_order": {"agree": 4, "disagree": 0, "too_close_to_tell": 2}, "mean_difference": -0.03, "mean_absolute_difference_as_percent_of_the_mean_size": 0.0, "mean_absolute_difference_in_changes_between_members_as_percent_of_their_mean_size": 6.7}, "PBEsol against r²SCAN": {"on_each_member's_sign": {"agree": 4, "disagree": 0}, "on_each_pair's_order": {"agree": 4, "disagree": 0, "too_close_to_tell": 2}, "mean_difference": 0.0075, "mean_absolute_difference_as_percent_of_the_mean_size": 0.0, "mean_absolute_difference_in_changes_between_members_as_percent_of_their_mean_size": 7.9}}}, {"quantity": "shift from the substrate's own line, of a surface atom that the species has changed, in eV", "methods_and_checks": ["Plane-wave PAW DFT in VASP 6.6.1, as the difference of total energies with and without a core hole, corrected on a surface for the hole's periodic images. Each functional takes the same structure, which r²SCAN+rVV10 in our DFT code relaxed, mostly from a learned potential's proposal. Each element's binding energies are tied to one measured line, so the functionals' agreement on their size shows little, and it's their changes between members that test them. The runs have a frozen core, and on our test molecules r²SCAN's 2p shifts of Al, Si, P and S were on average 6 to 7% larger than all-electron PySCF's, by up to 0.6 eV, and some metals' were off by as large a share or more. A small shift whose initial- and final-state parts nearly cancel can be off by a larger one. A member with unlike atoms of an element gives the sort that its note names. Unless the quantity names an element, that atom can be of another element from one member to the next, as the one that binds comes first. Outside metals each face has its own zero, its vacuum level, so a change of binding energy between faces includes that of their potentials, and spectra wouldn't show it as it stands. Members can differ in their site and coverage, and their own records have the known errors."], "members": [{"member": "BCl3", "note": "1s of surface N bonded to 2 H and Si, and to B of the species; its sort is unchecked against measurements", "r²SCAN": 3.07, "HSE06": 3.12, "PBEsol": 2.88}, {"member": "AlCl3", "note": "1s of surface N bonded to 2 H and Si, and to Al of the species; its sort is unchecked against measurements", "r²SCAN": 2.6, "HSE06": 2.64, "PBEsol": 2.41}, {"member": "GaCl3", "note": "1s of surface N bonded to 2 H and Si, and to Ga of the species; its sort is unchecked against measurements", "r²SCAN": 2.63, "HSE06": 2.68, "PBEsol": 2.46}, {"member": "InCl3", "note": "1s of surface N bonded to 2 H and Si, and to In of the species; its sort is unchecked against measurements", "r²SCAN": 2.44, "HSE06": 2.47, "PBEsol": 2.27}], "agreement": {"margin": 0.1, "all methods": {"on_each_member's_sign": {"agree": 4, "disagree": 0}, "on_each_pair's_order": {"agree": 5, "disagree": 0, "too_close_to_tell": 1}}, "HSE06 against r²SCAN": {"on_each_member's_sign": {"agree": 4, "disagree": 0}, "on_each_pair's_order": {"agree": 5, "disagree": 0, "too_close_to_tell": 1}, "mean_difference": 0.0425, "mean_absolute_difference_as_percent_of_the_mean_size": 1.6, "mean_absolute_difference_in_changes_between_members_as_percent_of_their_mean_size": 3.6}, "PBEsol against r²SCAN": {"on_each_member's_sign": {"agree": 4, "disagree": 0}, "on_each_pair's_order": {"agree": 5, "disagree": 0, "too_close_to_tell": 1}, "mean_difference": -0.18, "mean_absolute_difference_as_percent_of_the_mean_size": 6.7, "mean_absolute_difference_in_changes_between_members_as_percent_of_their_mean_size": 4.2}}}]}